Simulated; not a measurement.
{"formula": "Cu2ZnSiS4", "space_group": "Pmn2_1", "property": "the gap and the moments in a hybrid functional", "method": {"name": "a hybrid functional, starting from the crystal as relaxed in r²SCAN", "program": "dft", "settings": {"hybrid": "r2SCANh"}, "run_in": "r²SCANh", "as_run": ["The DFT code calculated the crystal as relaxed in r²SCAN, with no atom moved, in r²SCANh, which has 10% exact exchange at every range, with the rest of exchange and correlation from r²SCAN."], "in_general": "Bands and any moments are made self-consistent in the hybrid from the ground state's magnetic order, with atoms held and without spin–orbit coupling. The less a crystal screens, the more exact exchange it needs. In our tests against 125 nonmagnetic solids' measured gaps, HSE06 was mostly nearer where PBE0 gave under 5 eV, which averaged 0.5 too wide. PBE0 was nearer above. Beyond 6.5 eV both fell short. The DFT code gives the levels and the moments, and our own scripts find the band edges among them."}, "notes": ["The DFT code calculated the crystal as relaxed in r²SCAN, with no atom moved, in r²SCANh, which has 10% exact exchange at every range, with the rest of exchange and correlation from r²SCAN."], "structure": {"cell": {"a": 7.311, "b": 6.41, "c": 6.116}, "sites": [["Cu", "4b", 0.248, 0.1717, 0], ["Zn", "2a", 0, 0.3483, 0.4908], ["Si", "2a", 0, 0.6702, 0.9897], ["S", "2a", 0, 0.3553, 0.8738], ["S", "2a", 0, 0.6804, 0.3405], ["S", "4b", 0.2371, 0.8341, 0.8712]], "relaxed_in": "r²SCAN", "starting_structure": "a measured one from the Crystallography Open Database"}, "values": {"band_gap_by_r²SCANh_in_eV": 2.52}, "notes_on_the_results": {"notes": ["Band gap (r²SCANh): 2.52 eV, direct, at Γ. r²SCAN's own gap is 1.79 eV, and direct."]}, "run_times": {"this_calculation": ["r²SCANh single point with band energies (16 atoms, 36 k-points, bands at 2 k-points): 21 s on 16 vCPUs (AMD EPYC)."]}}